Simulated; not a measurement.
{"series": "Loss of Br from MO2Br2 as a radical, in the gas", "what_changes": "the central atom, M", "about": "These values are gathered from the members' own records, and the series may have further members that aren't given here. A pair of members is compared in the methods that have both. The methods disagree on it if two put it in opposite orders, each by more than any stated margin, and it's otherwise too close to tell if one is within that margin. Signs are counted likewise. A percentage is null where the mean size is within the margin. Agreement between methods doesn't show that they're right.", "quantities": [{"quantity": "the reaction's enthalpy at 298 K, in kJ/mol", "methods_and_checks": ["Single points, in Gaussian bases, on PBE0-D3(BJ) structures, with shared vibrational and spin–orbit terms. CCSD(T) is in a triple-zeta basis, with MP2's correction to quadruple zeta. A member may never have been made. The check that follows covers only the members that are marked as within it. On 30 measured transition metals' bond enthalpies (nearly all to F, Cl or methyl, and none of them to Zr or Hf), ωB97M-V is off by a mean of 18 kJ/mol (4.8%), and passes the marks that were set beforehand."], "members": [{"member": "CrO2Br2", "note": "It's within the check. ωB97M-V's reaction energy is 39 kJ/mol below CCSD(T)'s 259 (both electronic), so the main value is unsure. The DFT code warned of CrO2Br2 in CCSD(T) (failed full ci check), so that method's value is less sure. CCSD(T) is unsure for CrO2Br, whose T1 diagnostic is 0.040.", "ωB97M-V": 200.3, "PBE0-D3(BJ)": 228.0, "r²SCAN-D4": 275.9, "ωB97M(2)": 300.2, "CCSD(T)": 239.6}, {"member": "MoO2Br2", "note": "It's within the check.", "ωB97M-V": 329.2, "PBE0-D3(BJ)": 350.4, "r²SCAN-D4": 367.1, "ωB97M(2)": 354.9, "CCSD(T)": 346.5}, {"member": "WO2Br2", "note": "It's within the check.", "ωB97M-V": 364.4, "PBE0-D3(BJ)": 381.9, "r²SCAN-D4": 392.7, "ωB97M(2)": 387.6, "CCSD(T)": 380.3}], "agreement": {"margin": 4.0, "all methods": {"on_each_member's_sign": {"agree": 3, "disagree": 0}, "on_each_pair's_order": {"agree": 3, "disagree": 0}}, "PBE0-D3(BJ) against ωB97M-V": {"on_each_member's_sign": {"agree": 3, "disagree": 0}, "on_each_pair's_order": {"agree": 3, "disagree": 0}, "mean_difference": 22.1, "mean_absolute_difference_as_percent_of_the_mean_size": 7.4, "mean_absolute_difference_in_changes_between_members_as_percent_of_their_mean_size": 6.2}, "r²SCAN-D4 against ωB97M-V": {"on_each_member's_sign": {"agree": 3, "disagree": 0}, "on_each_pair's_order": {"agree": 3, "disagree": 0}, "mean_difference": 47.3, "mean_absolute_difference_as_percent_of_the_mean_size": 15.9, "mean_absolute_difference_in_changes_between_members_as_percent_of_their_mean_size": 28.8}, "ωB97M(2) against ωB97M-V": {"on_each_member's_sign": {"agree": 3, "disagree": 0}, "on_each_pair's_order": {"agree": 3, "disagree": 0}, "mean_difference": 49.6, "mean_absolute_difference_as_percent_of_the_mean_size": 16.6, "mean_absolute_difference_in_changes_between_members_as_percent_of_their_mean_size": 46.7}, "CCSD(T) against ωB97M-V": {"on_each_member's_sign": {"agree": 3, "disagree": 0}, "on_each_pair's_order": {"agree": 3, "disagree": 0}, "mean_difference": 24.2, "mean_absolute_difference_as_percent_of_the_mean_size": 8.1, "mean_absolute_difference_in_changes_between_members_as_percent_of_their_mean_size": 14.3}}}, {"quantity": "the length of the bond that breaks, in Å", "methods_and_checks": ["Relaxed in PBE0-D3(BJ), in the DFT code. On 33 measured gas-phase bond lengths, PBE0-D3(BJ) is off by a mean of 0.009 Å (0.5%), and passes the marks that were set beforehand."], "members": [{"member": "CrO2Br2", "PBE0-D3(BJ)": 2.249}, {"member": "MoO2Br2", "PBE0-D3(BJ)": 2.392}, {"member": "WO2Br2", "PBE0-D3(BJ)": 2.392}]}]}